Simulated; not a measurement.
{"formula": "Sc5CSe4", "space_group": "I4/m", "property": "orbital make-up of the electronic states", "method": {"name": "r²SCAN, with Löwdin's projections of the states", "program": "our DFT code", "known_error": "In our tests on 61 crystals, our DFT code and VASP agreed within 0.05 eV on a centre and 1 point on a share nine times in ten, but another choice of orbitals often changes a share by 10 to 60% of itself, and typically moves a centre by 0.1 eV, or by 0.3 for an early metal's d and 0.7 for a metal's p."}, "notes": ["Our DFT code projects the states on free atoms' orbitals, made orthogonal by Löwdin's method, and our own script averages over energy, so counts and shares are approximate.", "A shell's centre is the mean energy of the middle 80% of its filled states, over all its element's atoms, and its marks are the means around their 10% and 90% points. Its count includes its share of the bonds, so a formally empty shell has one too.", "Energies are from the Fermi level, and states are counted down to −17 eV. A shell may have gaps between its marks, so its centre is a mean and needn't be a level. Weight in a distant band can pull a mark far out, and the centre too.", "Densities of states are of both spins, and are converged to about 5%, except beside narrow peaks and in dips. Those at the Fermi level are averaged over about 0.1 eV, so beside a steep edge they take in its tail.", "The rest of the states lies in shells that aren't named, such as most elements' outer s, or in no orbital, as between the atoms. Most metals' empty p shells aren't projected on, so their neighbours' counts and shares take in part of that weight.", "The d shell of Sc is wide enough to take in part of the neighbours' states, so its weight in the filled states and at the Fermi level can be too high.", "These states are calculated without spin–orbit coupling, which would split Se 4p."], "caution": "The crystal's structure or ground state is in some doubt; see the notes after the results.", "values": {"filled_shells": {"Sc 3d": {"electrons_per_atom": 1.9, "centre_eV": -3.22, "lower_mark_eV": null, "upper_mark_eV": -0.2}, "C 2p": {"electrons_per_atom": 3.5, "centre_eV": -2.78, "lower_mark_eV": -3.9, "upper_mark_eV": -2.5}, "Se 4p": {"electrons_per_atom": 4.8, "centre_eV": -4.87, "lower_mark_eV": -6.3, "upper_mark_eV": -3.5}}, "states_at_the_fermi_level_per_eV_per_atom": 0.45, "mean_states_per_eV_per_atom_in_ranges_from_the_fermi_level": {"−1.5 to 0 eV": 0.2, "−0.3 to 0 eV": 0.46, "0 to 0.3 eV": 0.42, "0 to 1.5 eV": 0.75}, "shares_at_the_fermi_level_percent": {"Sc 3d": 91, "Se 4p": 4, "C 2p": 1, "the rest": 4}, "states_at_the_fermi_level_per_eV_per_atom_of_its_element": {"Sc 3d": 0.82, "C 2p": 0.034, "Se 4p": 0.042}}, "structure": {"cell": {"a": 8.472, "c": 5.314}, "sites": [["Sc", "2a", 0, 0, 0], ["Sc", "8h", 0.248, 0.4133, 0], ["C", "2b", 0, 0, 0.5], ["Se", "8h", 0.0941, 0.6955, 0]], "relaxed_in": "r²SCAN", "starting_structure": "a calculated one from the Open Quantum Materials Database"}, "ground_state": {"method": "r²SCAN", "program": "our DFT code", "energy_above_hull_meV_per_atom": 30, "magnetic_order": "ferromagnetic", "kind_of_order_is_decided_in_this_method": false}, "notes_on_the_results": {"notes": ["Part of Sc 3d lies far down, among the s bands, which pull its lower mark down to −8.9 eV, so that isn't given as a value.", "Within 1.5 eV of the Fermi level the density of states, per eV and atom and averaged over about 0.1 eV, is highest (1.39) at the upper end of that range. Unaveraged, it is under 0.002, as in a gap or a very light band, from about −2.18 to −1.33 eV.", "The remaining notes are on the crystal's structure and ground state.", "The magnetic order is undecided, since the lowest states are too close to rank with confidence. DFT often gives a metal weak moments that the real one lacks, so this one's may not be real."]}, "run_times": {"this_property": ["Our DFT code, r²SCAN single point with density of states (10 atoms, 8×8×8 k-mesh, 15×15×15 k-mesh for the density of states, spin-polarised): 93 s on 16 vCPUs (AMD EPYC)."]}}